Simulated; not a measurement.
{"formula": "Li2BaMnV2O8", "space_group": "P-3", "property": "lattice thermal conductivity", "of": {"temperature_K": 300}, "method": {"name": "the phonons' Boltzmann equation with three-phonon, four-phonon and isotope scattering but none by spins, and wave-like tunnelling between branches, on forces from r²SCAN+U", "program": "The DFT code, phono3py 4.13 and FourPhonon 1.3, with our own scripts for the force constants", "known_error": "In our test of r²SCAN near 300 K on 44 crystals that are bonded in three dimensions, it lay typically 13% above single crystals' measured values and 50% above polycrystals', and one in ten was off by a factor of 2. None of those was a metal or a magnet, or held hydrogen."}, "notes": ["The conductivity is a mean over directions, for the perfect lattice as it is at 0 K, whether or not that survives to this temperature.", "The force constants were fitted to the forces in 50 randomly displaced supercells, with Born charges found by perturbation theory with PBEsol+U, on the crystal as relaxed in that, with a U of 3.9 eV on Mn and 2.4 eV on V.", "The strongest bonds set the cubic forces' share, which says little of a loosely held atom.", "The carriers' medians are weighted by the heat that each mode carries, and that of the free path needn't be the product of the other two. These medians follow whichever modes still carry the heat, so more scattering can raise them.", "Branches are counted from the lowest at each wavevector.", "The phonons' mesh has 567 wavevectors, and a listed mode's share of the heat is that of all its equivalent wavevectors together. The modes nearest Γ also stand for the longer waves that the mesh misses, so their shares, and those of the lowest frequencies, depend on the mesh.", "Tunnelling between branches is in the conductivity, and is left out of the shares of the heat and of the medians.", "An element's sites are numbered in the order in which the structure lists them.", "The heat capacity and the diffusivity too are the vibrations' alone.", "Wavevectors q are in the reciprocal axes of the conventional cell.", "The remaining notes are on the crystal's structure and ground state.", "In our tests on oxides of divalent Mn or Ni, the gap in r²SCAN with a U was mostly too narrow, by up to 1.8 eV.", "r²SCAN+U can choose the wrong magnetic order, or give one to a crystal that really has none."], "caution": "The crystal's structure or ground state is in some doubt; see the notes after the results.", "structure": {"cell": {"a": 5.264, "c": 7.277}, "sites": [["Li", "2d", "1/3", "2/3", 0.261], ["Ba", "1a", 0, 0, 0], ["Mn", "1b", 0, 0, 0.5], ["V", "2d", "1/3", "2/3", 0.7528], ["O", "2d", "1/3", "2/3", 0.9855], ["O", "6g", 0.0353, 0.3397, 0.6847]], "relaxed_in": "r²SCAN+U (U = 1.7 eV on Mn and 1 eV on V)", "starting_structure": "a measured one from the Crystallography Open Database"}, "values": {"conductivity_W_per_m_K": 3.1, "conductivity_by_axis_W_per_m_K": {"a": 3.3, "b": 3.3, "c": 2.8}, "isotopically_pure_conductivity_W_per_m_K": 3.1, "conductivity_in_100_nm_grains_W_per_m_K": 2.3, "conductivity_by_axis_within_one_100_nm_grain_W_per_m_K": {"a": 2.5, "b": 2.5, "c": 1.9}, "frequency_below_which_heat_is_carried_in_100_nm_grains_cm-1": {"50%": 72, "90%": 312}, "percent_of_heat_by_the_lowest_three_branches_in_100_nm_grains": 59, "lattice_thermal_diffusivity_mm2_per_s": 1.3, "isochoric_heat_capacity_MJ_per_m3_K": 2.49, "heat_carriers": {"median_free_path_nm": 22, "median_speed_km_per_s": 2.9, "median_lifetime_ps": 7.3, "percent_of_heat_capacity_that_carries_half_the_heat": 0.55}, "frequency_below_which_heat_is_carried_cm-1": {"50%": 55, "90%": 232}, "percent_of_heat_by_frequency_cm-1": {"0 to 50": 47, "50 to 100": 24, "100 to 150": 11, "150 to 200": 6, "200 to 250": 3, "250 to 300": 2, "300 to 350": 2, "350 to 400": 2, "over 400": 3}, "percent_of_heat_by_branch": {"1": 20, "2": 26, "3": 25, "4": 3, "5": 4, "6": 2, "7 to 42": 21}, "modes_that_carry_the_most_heat": [{"branch": 3, "at": "q = (1/9, 0, 0)", "equivalent_wavevectors": 6, "frequency_cm-1": 46, "speed_km_per_s": 5.3, "lifetime_ps": 18, "percent_of_heat": 8.8}, {"branch": 2, "at": "q = (1/9, 0, 0)", "equivalent_wavevectors": 6, "frequency_cm-1": 28, "speed_km_per_s": 3.4, "lifetime_ps": 33, "percent_of_heat": 6.5}, {"branch": 3, "at": "q = (0, 0, 1/7)", "equivalent_wavevectors": 2, "frequency_cm-1": 37, "speed_km_per_s": 5.5, "lifetime_ps": 36, "percent_of_heat": 5.3}, {"branch": 1, "at": "q = (1/9, 0, 0)", "equivalent_wavevectors": 6, "frequency_cm-1": 25, "speed_km_per_s": 3.0, "lifetime_ps": 32, "percent_of_heat": 4.9}, {"branch": 2, "at": "q = (0, 1/9, 1/7)", "equivalent_wavevectors": 6, "frequency_cm-1": 34, "speed_km_per_s": 3.1, "lifetime_ps": 22, "percent_of_heat": 3.0}, {"branch": 2, "at": "q = (1/9, 0, 1/7)", "equivalent_wavevectors": 6, "frequency_cm-1": 34, "speed_km_per_s": 3.1, "lifetime_ps": 22, "percent_of_heat": 3.0}, {"branch": 3, "at": "q = (1/9, 0, 1/7)", "equivalent_wavevectors": 6, "frequency_cm-1": 57, "speed_km_per_s": 4.7, "lifetime_ps": 7.8, "percent_of_heat": 2.4}, {"branch": 1, "at": "q = (1/9, 0, 1/7)", "equivalent_wavevectors": 6, "frequency_cm-1": 33, "speed_km_per_s": 3.1, "lifetime_ps": 17, "percent_of_heat": 2.3}], "heat_capacity_weighted_anharmonic_linewidth_percent_of_frequency": 2.3, "cubic_forces_at_classical_thermal_displacements_percent_of_harmonic": 16, "four_phonon_percent_of_heat_carrying_phonons_scattering": 8, "tunnelling_percent_of_conductivity": 11}, "ground_state": {"method": "r²SCAN+U", "program": "dft", "energy_above_hull_meV_per_atom": 0, "magnetic_order": "antiferromagnetic", "kind_of_order_is_decided_in_this_method": false}, "notes_on_the_results": {"notes": ["The forces are those of the antiferromagnetic state that was calculated, at 0 K. Its spins then have less symmetry than the crystal, so the fit averages the force constants over their domains, and misses the harmonic forces by 0.4%. Heat that the spins carry is left out, and so is their scattering of phonons. That scattering would lower the lattice's part, above all where the spins are disordered. In our test at 300 K, MnF₂, MnO and MnTe, and NiO and Fe₂O₃ with a U, came out at 0.7 to 1.4 times their measured conductivities, but Cr₂O₃ at 3.4 times.", "The conductivity would be 9% higher without four-phonon scattering, and unchanged in the relaxation-time approximation.", "Our own correction for the longest sound waves, which phono3py's mesh samples poorly, gives 16% of the conductivity.", "The grains' walls are taken to scatter every phonon. The conductivity in grains includes 0.33 W/(m K) of tunnelling, which was calculated again with the walls' scattering added to the modes' widths. The values by axis within one grain include tunnelling.", "Tunnelling isn't calculated again for the mean values without four-phonon scattering and with one isotope of each element, but is held at 0.33 W/(m K).", "By the fitted force constants, the lowest optical mode at Γ is 95 cm⁻¹, moving the atoms mostly perpendicular to c, with 65% of its kinetic energy on Ba, 16% on O (10% on O1) and 12% on Mn; and the lowest mode of the waves that double the cell, at A, is 54 cm⁻¹, moving the atoms mostly perpendicular to c, with 68% of its kinetic energy on Ba, 16% on O (13% on O2) and 14% on V. A mode can be low because its atoms are heavy, so these shares needn't show which atom is held most loosely.", "A separate calculation of its harmonic spectrum, by frozen waves, found no imaginary mode at its own wavevectors.", "The remaining notes are on the crystal's structure and ground state.", "The magnetic order is undecided, since the lowest states are too close to rank with confidence.", "The gap depends on the order: in r²SCAN+U and on the same k-points, another state, with a net moment of 5.0 μB per formula unit, has a gap that is 0.14 eV narrower."]}, "run_times": {"this_property": ["Drawing of randomly displaced supercells: 2 s on 4 vCPUs (AMD EPYC).", "r²SCAN+U single point, 30 runs (spin-polarised): from 21 s (140 atoms, 1 k-point) to 78 s (140 atoms, 6 k-points) on 16 vCPUs, summing to 19 min.", "r²SCAN+U single point, 23 runs (spin-polarised): from 35 s (112 atoms, 2 k-points) to 3.1 min (112 atoms, 2×2×2 k-mesh) on 4 vCPUs, summing to 37 min.", "r²SCAN+U single point (112 atoms, 3 k-points, spin-polarised): 4 s on one H100 GPU.", "PBEsol+U single point, 2 runs (28 atoms, spin-polarised): 9 s (36 k-points) and 27 s (120 k-points) on 16 vCPUs.", "PBEsol+U relaxation (28 atoms, 36 k-points, spin-polarised, 6 steps): 94 s on 4 vCPUs (Intel Xeon Platinum 8488C).", "PBEsol+U single point with band energies (28 atoms, 120 k-points, bands at 113 k-points, spin-polarised): 59 s on 16 vCPUs (AMD EPYC).", "PBEsol+U single point with band energies (28 atoms, 120 k-points, bands at 23 k-points, spin-polarised): 77 s on 4 vCPUs (Intel Xeon 6975P-C).", "PBEsol+U single point with band energies (28 atoms, 120 k-points, bands at 15 k-points, spin-polarised): 4 s on one H100 GPU.", "PBEsol+U DFPT permittivity and Born charges with their ground state (28 atoms, 45 k-points, 96-point k-mesh for the field's response in a reduced basis, spin-polarised): 5.8 min on 16 vCPUs (AMD EPYC).", "phono3py and FourPhonon, phonon Boltzmann transport with three-phonon scattering and randomly sampled four-phonon processes, after a fit of force constants to given forces (14 atoms, 567 three-phonon q-points): 3.1 min on 16 vCPUs (AMD EPYC).", "Together these used 10 vCPU-hours and 8 s of an H100."]}}